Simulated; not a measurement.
{"formula": "Y2AgSi", "space_group": "Amm2", "property": "electric field gradients and quadrupole couplings", "method": {"name": "r²SCAN", "program": "dft", "known_error": "In our tests on 74 crystals, 83 quadrupole couplings of various elements lay typically 10% from the measured ones, and within 25% four times in five, though small ones can be far off."}, "notes": ["The gradients are for atoms at rest. Vzz is the tensor's principal value of largest size. A site's number counts its element's sites in the structure's order."], "caution": "Some of these results are doubtful; see the notes after them.", "values": {"sites": {"Y1": {"Vzz_1e21_V_per_m2": 0.93, "asymmetry": 0.88}, "Y2": {"Vzz_1e21_V_per_m2": 3.29, "asymmetry": 0.41}, "Ag": {"Vzz_1e21_V_per_m2": 5.92, "asymmetry": 0.71, "Vzz_axis": "along b"}, "Si": {"Vzz_1e21_V_per_m2": -1.39, "asymmetry": 0.17}}}, "structure": {"cell": {"a": 4.247, "b": 4.11, "c": 10.911}, "sites": [["Y", "2a", 0, 0, 0], ["Y", "2b", 0.5, 0, 0.2781], ["Ag", "2a", 0, 0, 0.7128], ["Si", "2b", 0.5, 0, 0.557]], "relaxed_in": "r²SCAN", "starting_structure": "a calculated one from the Alexandria database"}, "ground_state": {"method": "r²SCAN", "program": "dft", "energy_above_hull_meV_per_atom": 42, "magnetic_order": "none"}, "notes_on_the_results": {"notes": ["By Löwdin's projections, Ag's d orbitals hold 9.69 electrons, and dxy + dx²−y² − (dxz + dyz)/2 − dz² is −0.01, with z along the axis of Vzz. These counts move charge from anions to cations, so they compare only between sites with like neighbours, and to about 0.03 electron. A positive imbalance makes Vzz more positive, but uneven p orbitals, which aren't counted, often outweigh it.", "At Y1, Y2 and Si, a coarser mesh of k-points may change the gradient by up to a quarter, or by 0.04 × 10²¹ V/m² where it is small.", "Where the asymmetry is near 1, Vzz's sign and axis say little."]}, "run_times": {"this_property": ["r²SCAN single point with electric field gradients, 2 runs (4 atoms): 8 s (4,200 k-points) and 22 s (11,172 k-points) on 16 vCPUs (AMD EPYC).", "r²SCAN single point (4 atoms, 2,160 k-points): 65 s on 4 vCPUs (Intel Xeon).", "Together these used 12 vCPU-minutes."]}}